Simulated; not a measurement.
{"formula": "Bi3Mn2Sb3O14", "space_group": "R-3m", "property": "phonon spectrum", "method": {"name": "harmonic phonons by finite displacements in r²SCAN+U", "program": "Our DFT code for the forces and phonopy 4.13 for the interpolation, with our own scripts for the force constants and sums", "known_error": "In our tests of r²SCAN, 11 of 136 crystals with a measured structure had an imaginary mode, and in 7 crystals whose lowest mode was at 20i to 73i cm⁻¹, VASP's lay within 9 cm⁻¹ of it."}, "notes": ["The force constants are from frozen waves at 4 distinct wavevectors, on a superlattice that is at least 14 Å across.", "The LO–TO splitting is from Born charges and ε∞ found by perturbation theory in our DFT code with PBEsol+U, on the crystal as relaxed in PBEsol+U, with a U of 3.9 eV on Mn, so the longitudinal modes and the highest frequency are less sure than the rest.", "The zone's boundary is listed only where a wave doubles the cell.", "The forces are those of its calculated ferrimagnetic order at 0 K.", "The dispersion's lines are in the reciprocal axes of the conventional cell, and run from Γ up to the wave that doubles the primitive cell. A point with * is interpolated, which is least sure for the lowest branches, and can make a real mode imaginary. At ζ = 0 the longitudinal modes have their shift for that direction.", "A negative frequency is an imaginary one.", "Wavevectors q are in the reciprocal axes of the conventional cell.", "The vibrations are calculated without spin–orbit coupling, which can shift them with such heavy atoms.", "The remaining notes are on the crystal's structure and ground state.", "In our tests on oxides of divalent Mn or Ni, the gap in r²SCAN with a U was mostly too narrow, by up to 1.8 eV.", "With spin–orbit coupling a gap in r²SCAN+U is usually too narrow, so it needn't be nearer the real one than the gap without.", "r²SCAN+U can choose the wrong magnetic order, or give one to a crystal that really has none."], "caution": "Some of these results are doubtful; see the notes after them.", "structure": {"cell": {"a": 7.469, "c": 17.813}, "sites": [["Bi", "9d", 0.5, 0, 0.5], ["Mn", "3a", 0, 0, 0], ["Mn", "3b", 0, 0, 0.5], ["Sb", "9e", 0.5, 0, 0], ["O", "6c", 0, 0, 0.1132], ["O", "18h", 0.1329, 0.8671, 0.6841], ["O", "18h", 0.148, 0.852, 0.4422]], "relaxed_in": "r²SCAN+U (U = 1.7 eV on Mn)", "starting_structure": "a calculated one from the Materials Project"}, "values": {"has_imaginary_modes": true, "most_imaginary_frequency_cm-1": -64, "most_imaginary_at": "q = (1/2, 0, 1/2)", "highest_frequency_cm-1": 790, "optical_frequencies_at_gamma_cm-1": [-63, -63, -57, -46, -46, 50, 50, 60, 79, 79, 126, 128, 133, 133, 161, 161, 173, 174, 174, 177, 177, 210, 210, 220, 236, 240, 253, 253, 258, 283, 283, 304, 308, 309, 309, 334, 334, 341, 341, 358, 381, 381, 386, 407, 407, 425, 451, 461, 461, 467, 494, 565, 565, 600, 614, 630, 630, 682, 687, 687, 733, 775, 775], "frequencies_at_zone_boundary_cm-1": {"q = (1/2, 0, 1/2)": [-64, -39, -29, 46, 47, 56, 65, 79, 81, 93, 103, 115, 115, 124, 129, 130, 152, 155, 161, 170, 185, 185, 188, 189, 200, 218, 236, 242, 244, 245, 263, 272, 274, 282, 290, 311, 316, 318, 334, 336, 350, 351, 365, 375, 381, 381, 383, 427, 440, 456, 460, 478, 488, 502, 554, 583, 613, 616, 645, 652, 658, 665, 714, 740, 782, 784], "q = (0, 0, 3/2)": [-50, -37, -37, -32, -32, 39, 39, 71, 71, 92, 92, 97, 141, 141, 148, 148, 149, 151, 166, 173, 179, 179, 188, 188, 199, 203, 203, 214, 238, 258, 258, 279, 291, 291, 296, 308, 310, 310, 319, 319, 360, 360, 366, 377, 377, 378, 378, 425, 434, 449, 476, 476, 477, 525, 582, 582, 600, 619, 619, 651, 685, 685, 723, 733, 776, 776], "q = (0, 1/2, 1)": [-48, -41, -33, 39, 48, 59, 64, 86, 89, 95, 101, 111, 112, 142, 143, 146, 153, 156, 159, 164, 171, 187, 195, 210, 218, 221, 225, 226, 238, 242, 263, 267, 275, 290, 293, 304, 315, 320, 324, 343, 350, 359, 361, 362, 368, 376, 383, 425, 443, 451, 462, 466, 499, 511, 570, 587, 592, 599, 651, 660, 666, 676, 713, 736, 774, 787]}, "dispersion_cm-1": {"(ζ, 0, 0)": {"ζ = 0": [-63, -61, -57, -46, -46, 0, 0, 0, 50, 60, 78, 79, 88, 126, 128, 133, 159, 161, 163, 173, 174, 174, 177, 181, 210, 220, 221, 236, 240, 253, 258, 283, 283, 291, 304, 308, 309, 334, 334, 337, 341, 358, 380, 381, 381, 386, 407, 425, 451, 461, 461, 467, 473, 494, 565, 565, 600, 614, 630, 638, 682, 687, 726, 733, 775, 775], "ζ = 3/4*": [-55, -43, -29, 7, 43, 44, 63, 83, 87, 90, 95, 102, 122, 130, 140, 146, 150, 154, 169, 169, 177, 180, 182, 193, 211, 214, 218, 223, 237, 248, 265, 268, 275, 283, 300, 308, 316, 320, 338, 339, 345, 351, 351, 372, 377, 384, 385, 420, 443, 450, 468, 471, 492, 511, 565, 595, 602, 607, 631, 637, 680, 699, 721, 722, 777, 780], "ζ = 3/2": [-48, -41, -33, 39, 48, 59, 64, 86, 89, 95, 101, 111, 112, 142, 143, 146, 153, 156, 159, 164, 171, 187, 195, 210, 218, 221, 225, 226, 238, 242, 263, 267, 275, 290, 293, 304, 315, 320, 324, 343, 350, 359, 361, 362, 368, 376, 383, 425, 443, 451, 462, 466, 499, 511, 570, 587, 592, 599, 651, 660, 666, 676, 713, 736, 774, 787]}, "(ζ, ζ, 0)": {"ζ = 0": [-63, -61, -57, -46, -46, 0, 0, 0, 50, 60, 78, 79, 88, 126, 128, 133, 159, 161, 163, 173, 174, 174, 177, 181, 210, 220, 221, 236, 240, 253, 258, 283, 283, 291, 304, 308, 309, 334, 334, 337, 341, 358, 380, 381, 381, 386, 407, 425, 451, 461, 461, 467, 473, 494, 565, 565, 600, 614, 630, 638, 682, 687, 726, 733, 775, 775], "ζ = 1/3*": [-54, -36, 36, 43, 44, 58, 75, 80, 97, 101, 107, 110, 117, 126, 128, 131, 144, 169, 170, 177, 187, 187, 192, 193, 209, 220, 226, 232, 246, 258, 264, 273, 278, 282, 288, 297, 309, 319, 323, 329, 354, 359, 368, 370, 370, 379, 381, 426, 444, 453, 463, 469, 498, 501, 567, 571, 604, 618, 639, 665, 668, 678, 680, 762, 763, 790], "ζ = 1/2": [-48, -41, -33, 39, 48, 59, 64, 86, 89, 95, 101, 111, 112, 142, 143, 146, 153, 156, 159, 164, 171, 187, 195, 210, 218, 221, 225, 226, 238, 242, 263, 267, 275, 290, 293, 304, 315, 320, 324, 343, 350, 359, 361, 362, 368, 376, 383, 425, 443, 451, 462, 466, 499, 511, 570, 587, 592, 599, 651, 660, 666, 676, 713, 736, 774, 787]}, "(0, 0, ζ)": {"ζ = 0": [-63, -63, -57, -46, -46, 0, 0, 0, 50, 50, 79, 79, 102, 126, 133, 133, 135, 161, 161, 174, 174, 177, 177, 210, 210, 218, 220, 237, 240, 253, 253, 263, 283, 283, 306, 308, 309, 309, 334, 334, 341, 341, 381, 381, 386, 400, 407, 407, 438, 461, 461, 467, 481, 494, 565, 565, 600, 630, 630, 682, 686, 687, 687, 733, 775, 775], "ζ = 3/4*": [-54, -53, -53, -37, -37, 36, 36, 62, 62, 74, 78, 78, 117, 135, 138, 138, 148, 154, 154, 178, 178, 185, 185, 199, 207, 207, 210, 229, 240, 258, 258, 273, 287, 287, 302, 307, 307, 307, 326, 326, 346, 346, 374, 377, 377, 394, 394, 411, 442, 451, 472, 472, 481, 512, 573, 573, 600, 625, 625, 660, 686, 686, 711, 733, 775, 775], "ζ = 3/2": [-50, -37, -37, -32, -32, 39, 39, 71, 71, 92, 92, 97, 141, 141, 148, 148, 149, 151, 166, 173, 179, 179, 188, 188, 199, 203, 203, 214, 238, 258, 258, 279, 291, 291, 296, 308, 310, 310, 319, 319, 360, 360, 366, 377, 377, 378, 378, 425, 434, 449, 476, 476, 477, 525, 582, 582, 600, 619, 619, 651, 685, 685, 723, 733, 776, 776]}}, "density_of_states": {"bin_width_cm-1": 40, "percent_of_modes": [1, 6, 8, 7, 9, 7, 7, 7, 7, 7, 2, 5, 3, 0, 3, 4, 4, 2, 2, 3], "percent_imaginary": 4.7}, "mean_frequency_cm-1": null, "zero_point_energy_meV_per_atom": null, "vibrational_entropy_J_per_K_mol_atoms": null, "isochoric_heat_capacity_J_per_K_mol_atoms": null}, "ground_state": {"method": "r²SCAN+U", "program": "our DFT code", "energy_above_hull_meV_per_atom": 0, "magnetic_order": "ferrimagnetic"}, "notes_on_the_results": {"notes": ["There are imaginary modes at 4 of the 4 wavevectors that were calculated. The lowest calculated mode is 64i cm⁻¹ at q = (1/2, 0, 1/2). It has 52% of its kinetic energy on Mn and 43% on Bi. Mn moves furthest. So the crystal would distort at 0 K, unless zero-point motion prevents it. Heat can make such a structure stable, which harmonic phonons can't show.", "The optical frequencies at Γ are without the shift of the longitudinal modes, which takes none above the highest.", "The sums over the modes don't count as values, since they need every mode to be real. With every imaginary mode, which is 4.7% of all, taken as a real one of the same size, the sums over the zone give a mean frequency of 316 cm⁻¹, a zero-point energy of 58.9 meV per atom, and at 298 K an entropy of 24.4 and a heat capacity of 19.9 J/(K·mol of atoms). The lowest gap in the spectrum runs from 428 to 434 cm⁻¹."]}, "run_times": {"this_property": ["Our DFT code, r²SCAN+U single point, 71 runs (spin-polarised): from 17 s (22 atoms, 128 k-points) to 3.8 min (44 atoms, 64 k-points) on 16 vCPUs (AMD EPYC), summing to 2.3 h.", "Our DFT code, PBEsol+U single point, 2 runs (22 atoms, spin-polarised): 8 s (3×3×3 k-mesh) and 16 s (5×5×5 k-mesh) on 4 vCPUs (AMD EPYC).", "Our DFT code, PBEsol+U relaxation (22 atoms, 3×3×3 k-mesh, spin-polarised, 5 steps): 14 s on 4 vCPUs (AMD EPYC).", "Our DFT code, PBEsol+U single point with band energies (22 atoms, 5×5×5 k-mesh, bands at 34 k-points, spin-polarised): 19 s on 16 vCPUs (AMD EPYC).", "Our DFT code, PBEsol+U single point with band energies (22 atoms, 5×5×5 k-mesh, bands at 6 k-points, spin-polarised): 22 s on 4 vCPUs (AMD EPYC).", "Our DFT code, PBEsol+U DFPT permittivity and Born charges with their ground state (22 atoms, 4×4×4 k-mesh, further k-points of its own for the field's response, spin-polarised): 57 s on 16 vCPUs (AMD EPYC).", "phonopy, phonon spectrum and thermal properties from given force constants (22 atoms): 9 s on 4 vCPUs (Intel Xeon).", "phonopy, phonon density of states from given force constants (22 atoms): 3 s on 4 vCPUs (Intel Xeon).", "phonopy, phonon dispersion from given force constants (22 atoms): 2 s on 4 vCPUs (Intel Xeon).", "Together these used 37 vCPU-hours."]}}